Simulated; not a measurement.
{"property": "XPS core-level shifts at a defect", "host": "hafnon, HfSiO₄", "formula": "HfSiO4", "space_group": "I4_1/amd", "defect": "B on a site of Si next to Si on a site of Hf", "symbol": "B_Si–Si_Hf(-1)", "charge": -1, "series": ["Core-level shifts of B in hafnon, HfSiO₄", "Core-level shifts of the host's atoms around a guest on a site of Si next to Si on a site of Hf in hafnon, HfSiO₄"], "method": "Every value is calculated by DFT, and not measured, in the plane-wave PAW program VASP 6.6.1. The cell has 180 sites, on a lattice from r²SCAN in our DFT code, with one mean-value k-point, a cutoff of 410 eV and the PAW files B_GW, Hf_sv_GW, O and Si_GW. The start is the lowest state of this charge in an earlier search of many sites, shapes and spins, in r²SCAN and HSE06. Its relaxation is in the meta-GGA r²SCAN, as a closed shell. That state's bonds, charges and core levels are used to choose at most three atoms, within 5.5 Å of the defect. On that structure, r²SCAN, the screened hybrid HSE06 and the GGA PBEsol give each one's binding energy as the difference of two total energies (ΔSCF), without and with a whole core hole. Its electron leaves the cell, the valence electrons relax, and the atoms and the other core electrons are held. The hole has no spin, and there is no spin–orbit coupling. Such an energy holds a constant of the PAW file, so only its shift is given, from a reference in the same supercell. Our own code aligns each cell with the perfect one by its far atoms' core levels, and takes out the potential of a charged defect's images, as Kumagai and Oba's point charges (Phys. Rev. B 89, 195205) in the crystal's calculated static permittivity. Bader charges are from critic2, with the smooth valence density summed in the whole density's basins, so they can differ from all-electron ones. The warm-ups start from neutral atoms' density, which in a charged cell draws a harmless warning from VASP's mixer (BRMIX).", "definitions": "A positive shift is to a higher binding energy. It's that between two peaks of one sample, with one Fermi level, in the limit of few defects. A defect that moves the Fermi level also moves all the peaks together, which isn't counted. A charged defect's own potential is counted, with no screening by free carriers or by a nearby defect of the other sign. The initial-state part is from the Kohn–Sham core level in the ground state, and the screening part is the rest, which is negative where the electrons screen the hole better than at the reference. The final state is the one that an SCF with a closed shell reached, and there are no satellites, widths or intensities. Few atoms lie beside a dilute defect, so a shift doesn't show that its peak could be seen. A small v is a vacancy.", "lab_check": "This method missed its lab check, whose mark was a mean miss of 25%. On 36 shifts of a host's atom with one or two known bonds changed, r²SCAN's mean miss was 0.63 eV, or 56% of the measured shifts' mean size (59% in HSE06 and 52% in PBEsol). Of the 34 that were measured at 0.3 eV or more, it gave 33 the right sign and 1 almost no shift, but it gave the smaller shift of Si–H in silicon the wrong sign. All are lines of O, C, Si, Ge or As, so no metal's line was checked, and none was measured at a lone defect in a bulk crystal. They are of the same bond at a surface, at an interface or in a film, where its strain, screening and charge differ. Our shift was too large in 13 of the 14 where our defect was charged (mostly O–H), and too small in 15 of the 22 where it was neutral. On 6 shifts between two forms of a guest, mostly in heavily doped or implanted samples, r²SCAN's mean miss was 2.55 eV (89%), with every sign right. Most of that miss is from two shifts in SiO₂ between forms of opposite charge, which it made about 2.5 times too large.", "known_error": "In our tests in r²SCAN, a cell about twice as large moved 35 shifts at 16 charged defects by a mean 0.02 eV (1.5% of their mean size) and at most 0.08, and 12 shifts at 6 neutral ones by a mean 0.04 eV (6%) and at most 0.15, at a deep defect in silicon. A cutoff of 600 eV with harder PAW files for the light elements moved 20 shifts by a mean 0.01 eV (0.7%). Like atoms' core levels in the perfect cells differ by up to 0.04 eV, and mostly by under 0.01, so a shift of under 0.1 eV means little. Searching 61 defects again, with three times the random moves, found a lower state at 7 of their 183 stable charges (4%).", "notes": ["In our test on one pair of gas molecules, the frozen core of this PAW file for B made the B 1s shift 7% larger than all-electron ΔSCF's in PySCF.", "In our tests on a few gas molecules, the frozen core of this PAW file for Si made Si 2p shifts about 10% larger than all-electron ΔSCF's in PySCF with bonds to F or Cl, and about 20% with bonds to O."], "lines": [{"line": "B 1s", "atom": "B1", "which": "the defect's own B", "neighbours_in_r²SCAN": "4 O at 1.45 to 1.57 Å", "Bader_charge_in_r²SCAN_e": 2.38, "against": "the line of B_Si(-1) in the same crystal", "shift_eV": {"r²SCAN": 0.38, "HSE06": 0.39, "PBEsol": 0.34}, "agreement_between_methods": "The three methods agree on the sign. They span 0.05 eV, or 14% of their mean size.", "parts_in_r²SCAN_eV": {"initial_state": 0.32, "screening": 0.06}, "alignment_and_images_included_in_r²SCAN_eV": -0.05, "reference_sites_in_r²SCAN": [{"neighbours": "4 O at 1.51 Å", "Bader_charge_e": 2.38}]}, {"line": "Si 2p", "atom": "Si2", "which": "part of the defect itself, on no site of Si's own or sharing one", "neighbours_in_r²SCAN": "5 O at 1.70 to 1.91 Å", "Bader_charge_in_r²SCAN_e": 3.19, "against": "the line of Si in the perfect crystal", "shift_eV": {"r²SCAN": 1.52, "HSE06": 1.58, "PBEsol": 1.4}, "agreement_between_methods": "The three methods agree on the sign. They span 0.18 eV, or 12% of their mean size.", "parts_in_r²SCAN_eV": {"initial_state": 1.82, "screening": -0.3}, "alignment_and_images_included_in_r²SCAN_eV": -0.38, "reference_sites_in_r²SCAN": [{"neighbours": "4 O at 1.62 Å", "Bader_charge_e": 3.19}]}, {"line": "O 1s", "atom": "O4", "which": "the O whose bonds the defect changes most, or one of several such, which is on or near a site of its own, 1.4 Å from the nearest part of the defect", "neighbours_in_r²SCAN": "1 B at 1.45 Å and 2 Hf at 2.11 to 2.19 Å", "Bader_charge_in_r²SCAN_e": -1.44, "against": "the line of O in the perfect crystal", "shift_eV": {"r²SCAN": -0.74, "HSE06": -0.75, "PBEsol": -0.69}, "agreement_between_methods": "The three methods agree on the sign. They span 0.06 eV, or 8% of their mean size.", "parts_in_r²SCAN_eV": {"initial_state": -0.66, "screening": -0.08}, "alignment_and_images_included_in_r²SCAN_eV": -0.37, "reference_sites_in_r²SCAN": [{"neighbours": "1 Si at 1.62 Å and 2 Hf at 2.12 to 2.26 Å", "Bader_charge_e": -1.48}]}], "structure_in_r²SCAN": {"shape": "One B lies on a 4-fold site of Si, with 4 O at 1.45 to 1.57 Å. One Si lies 0.80 Å from an 8-fold site of Hf, with 5 O at 1.70 to 1.91 Å. Those two atoms are 2.40 Å apart.", "largest_force_eV_per_Å": 0.02, "triplet_above_the_closed_shell_at_this_structure_and_k_point_eV": 5.58, "nearest_and_most_shifted_atoms": {"columns": "atom, x, y and z (Å from the defect's middle), Bader charge (e), and initial-state shift (eV; B 1s, Hf 4f, O 1s and Si 2p) from its own site in the perfect crystal, or for one of the defect's own atoms from its reference", "rows": ["B1 0.117 0.000 1.195 +2.38 +0.32", "Si2 -0.117 0.001 -1.195 +3.19 +1.82", "O3 0.132 1.137 2.091 -1.44 -0.66", "O4 0.127 -1.138 2.091 -1.44 -0.66", "O5 1.146 -0.001 0.062 -1.53 -0.31", "O6 -1.094 0.001 0.190 -1.53 -0.09", "O7 0.057 1.749 -1.463 -1.59 +0.24", "O8 0.052 -1.749 -1.463 -1.59 +0.24", "O9 -1.738 0.002 -2.199 -1.55 +0.27", "O10 2.151 -0.005 -2.282 -1.48 -0.94", "Hf11 0.121 -0.001 3.961 +2.73 -0.45", "Hf12 -3.165 -0.004 -0.399 +2.72 -0.22", "Si13 0.116 3.081 -0.473 +3.18 +0.03", "Si14 0.107 -3.082 -0.476 +3.18 +0.02", "O15 0.117 1.312 -4.076 -1.47 -1.18", "O16 0.122 -1.312 -4.076 -1.47 -1.19", "Si17 0.138 0.000 -4.971 +3.19 -0.85", "O18 -1.070 0.000 -6.092 -1.46 -0.47"]}, "references": {"B_Si(-1)": "One B lies on a 4-fold site of Si, with 4 O at 1.51 Å."}, "primitive_cell_Å": ["3.2906 3.2906 2.9854", "-3.2906 -3.2906 2.9854", "3.2906 -3.2906 -2.9854"], "supercell_matrix": [[3, 1, 1], [-1, 0, 2], [-2, -3, -2]], "nearest_image_Å": 13.7}, "run_times": ["r²SCAN relaxation in VASP, with core levels and a triplet's single point, 2 runs (180 atoms): 1,153 to 2,034 s each on 16 vCPUs (AMD EPYC, Intel Xeon).", "r²SCAN relaxation of the perfect cell in VASP, with core levels (180 atoms): 632 s on 16 vCPUs (AMD EPYC).", "r²SCAN single point in VASP, and its Bader charges in critic2, 3 runs (180 atoms): 389 to 880 s each on 16 vCPUs (AMD EPYC, Intel Xeon).", "r²SCAN single points without a core hole and with each, in VASP, from a semilocal warm-up, 4 runs (180 atoms): 571 to 2,690 s each on 16 vCPUs (AMD EPYC, Intel Xeon).", "HSE06 single point without a core hole, in VASP, from a semilocal warm-up, 3 runs (180 atoms): 2,134 to 2,858 s each on 16 vCPUs (AMD EPYC).", "HSE06 single point with a core hole, in VASP, from a semilocal warm-up, 6 runs (180 atoms): 1,904 to 2,689 s each on 16 vCPUs (AMD EPYC).", "PBEsol single points without a core hole and with each, in VASP, from a semilocal warm-up, 4 runs (180 atoms): 499 to 860 s each on 16 vCPUs (AMD EPYC).", "PBEsol single point without a core hole, in VASP, from a semilocal warm-up (180 atoms): 259 s on 16 vCPUs (AMD EPYC)."]}